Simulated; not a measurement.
{"formula": "NaBa3Nd3Si6O20", "space_group": "Ama2", "property": "band gap under pressure", "method": {"name": "r²SCAN, from cells of slightly less and more volume with the shape and atoms relaxed, at 0 K", "program": "our DFT code", "known_error": "In our tests of r²SCAN on nine mostly stiff crystals without moments, the gap's dE/d ln V was on average 1.0 eV from the measured one and its dE/dP 7 meV per GPa, though a soft crystal's error per GPa can be many times that; none of those tests used our PAW files with 4f in the core."}, "notes": ["With 4f held in the core, the band edges are those of the other electrons, and the real crystal may have a 4f level between them.", "The remaining notes are on the crystal's structure and ground state.", "Nd is calculated as trivalent, with its 4f electrons held in the core, so their moment and levels are left out. Its PAW file is pslibrary's, regenerated with an added f projector that was set by agreement with VASP.", "The gap in r²SCAN is usually too narrow, but the 4f levels that are left out, above all Pr's and Tb's, can really lie inside a wide gap, and make the real one narrower still."], "values": {"gap_slope_with_pressure_meV_per_GPa": 47.5, "gap_slope_with_log_volume_eV": -4.37, "least_direct_gap_slope_with_log_volume_eV": -4.17, "hydrostatic_bulk_modulus_GPa": 92.0}, "structure": {"cell": {"a": 14.87, "b": 24.252, "c": 5.594}, "sites": [["Na", "4b", 0.25, 0.1119, -0.0028], ["Ba", "4b", 0.25, 0.4162, 0.0746], ["Ba", "8c", 0.1135, 0.2564, 0.0749], ["Nd", "4a", 0, 0, 0.6525], ["Nd", "8c", 0.0317, 0.3887, 0.6454], ["Si", "4b", 0.25, 0.1885, 0.5482], ["Si", "4b", 0.25, 0.3176, 0.6085], ["Si", "8c", 0.0577, 0.1527, 0.6077], ["Si", "8c", 0.1417, 0.4991, 0.5851], ["O", "4b", 0.25, 0.0156, 0.0885], ["O", "4b", 0.25, 0.1895, 0.2647], ["O", "4b", 0.25, 0.2497, 0.6779], ["O", "4b", 0.25, 0.3224, 0.322], ["O", "8c", 0.0044, 0.1751, 0.8404], ["O", "8c", 0.0305, 0.091, 0.5269], ["O", "8c", 0.0334, 0.1904, 0.3771], ["O", "8c", 0.0851, 0.0523, -0.0013], ["O", "8c", 0.1112, 0.4733, 0.8398], ["O", "8c", 0.1214, 0.4511, 0.386], ["O", "8c", 0.163, 0.3421, 0.7488], ["O", "8c", 0.1657, 0.1564, 0.6758]], "relaxed_in": "r²SCAN", "starting_structure": "a calculated one from the Materials Project"}, "ground_state": {"method": "r²SCAN", "program": "our DFT code", "energy_above_hull_meV_per_atom": 1, "band_gap_eV": 5.24, "magnetic_order_without_4f_moments": "none"}, "notes_on_the_results": {"notes": ["With 2% less and more volume (steps of 0.02 in ln V), and the shape and atoms relaxed, the pressure changes by +1.92 and −1.76 GPa, which is a bulk modulus of 92.0 GPa. Each 1% of volume changes a by 0.26%, b by 0.34% and c by 0.40%.", "The r²SCAN gap changes by +85 meV when squeezed and by −90 meV when stretched, so dE/d ln V is −4.37 eV and dE/dP is 47.5 meV per GPa.", "The least direct gap changes by +82 meV when squeezed and by −85 meV when stretched, so its dE/d ln V is −4.17 eV and its dE/dP is 45.3 meV per GPa."]}, "run_times": {"this_property": ["Our DFT code, r²SCAN relaxation in a fixed cell, 6 runs (66 atoms, 40 k-points): from 94 s (1 step) to 5.2 min (7 steps) on 16 vCPUs (Intel Xeon), summing to 22 min.", "Our DFT code, r²SCAN single point with band energies, 3 runs (66 atoms, 10 k-points): from 46 s (bands at 19 k-points) to 67 s (bands at 26 k-points) on 16 vCPUs (Intel Xeon), summing to 2.8 min.", "Together these used 6.6 vCPU-hours."]}}